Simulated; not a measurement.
{"formula": "RbNiI3", "space_group": "P6_3/mmc", "property": "effective masses", "method": {"name": "r²SCAN+U+rVV10 without spin–orbit coupling or phonons, as the bare bands' conductivity masses, averaged over each edge's carriers at 300 K", "program": "The DFT code and BoltzTraP2 26.3.1"}, "notes": ["A carrier's mass is the harmonic mean over directions.", "The distance to the next band is the least at one k-point, among the states within 0.1 eV of the edge.", "The masses are averaged over magnetic domains.", "Spin–orbit coupling on its heavy atoms can change the masses markedly.", "The moments are held in their order, which a real crystal may have lost at 300 K. Another order, even of nearly the same energy, can halve or double a heavy mass.", "These masses can depend strongly on the U, and with the same U two codes differed by a quarter in one of our tests. Real carriers in such a crystal may hop as small polarons, which are left out.", "The remaining notes are on the crystal's structure and ground state.", "In our tests on five chlorides and bromides, the gap in r²SCAN with a U was up to 1.5 eV too narrow.", "With spin–orbit coupling a gap in r²SCAN+U+rVV10 is usually too narrow, so it needn't be nearer the real one than the gap without.", "r²SCAN+U+rVV10 can choose the wrong magnetic order, or give one to a crystal that really has none."], "caution": "Some of these results are doubtful; see the notes after them.", "structure": {"cell": {"a": 7.868, "c": 6.669}, "sites": [["Rb", "2c", "1/3", "2/3", 0.25], ["Ni", "2a", 0, 0, 0], ["I", "6h", 0.8379, 0.6758, 0.25]], "relaxed_in": "r²SCAN+U+rVV10 (U = 2.4 eV on Ni)", "starting_structure": "a guess, made by putting other elements into another crystal's structure, and relaxing or resizing it with learned potentials"}, "values": {"electron_mass_mₑ": 4.0, "electron_masses_by_direction_mₑ": {"in the ab plane": 3.0, "along c": 14}, "electron_density_of_states_mass_mₑ": 6.9, "effective_density_of_conduction_states_at_300_K_per_cm3": 4.5e+20, "distance_to_the_next_conduction_band_of_its_spin_eV": 0.0, "hole_mass_mₑ": 0.99, "hole_masses_by_direction_mₑ": {"in the ab plane": 0.86, "along c": 1.4}, "hole_density_of_states_mass_mₑ": 0.92, "effective_density_of_valence_states_at_300_K_per_cm3": 2.2e+19, "distance_to_the_next_valence_band_of_its_spin_eV": 0.06}, "ground_state": {"method": "r²SCAN+U+rVV10", "program": "dft", "energy_above_hull_meV_per_atom": 26, "magnetic_order": "antiferromagnetic"}, "notes_on_the_results": {"notes": ["The magnetic cell is twice as large as the crystal's primitive cell. That folds the bands, so the next band can be the same one, brought from another wavevector.", "The remaining notes are on the crystal's structure and ground state.", "The ground state's band edges weren't searched for again with spin–orbit coupling, so its gap with that may be too wide."], "on_the_method": {"known_error": "We have no test on magnets or on bands as narrow as its electrons', whose masses depend strongly on the functional and the U, and whose real carriers often hop as small polarons."}}, "run_times": {"this_property": ["r²SCAN+U+rVV10 single point with band energies, 6 runs (20 atoms, 108 k-points, spin-polarised): from 42 s (bands at 24 k-points) to 4.5 min (bands at 320 k-points) on 16 vCPUs (Intel Xeon), summing to 15 min.", "BoltzTraP2, band interpolation and Boltzmann transport (20 atoms, 24 bands, 412 irreducible k-points): 13 s on 4 vCPUs (Intel Xeon).", "Together these used 4.0 vCPU-hours."]}}